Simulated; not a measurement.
{"formula": "CsFeMo2O8", "space_group": "P-3", "property": "lattice thermal conductivity", "of": {"temperature_K": 600}, "method": {"name": "the phonons' Boltzmann equation with three-phonon, four-phonon and isotope scattering but none by spins, and wave-like tunnelling between branches, on forces from r²SCAN+U", "program": "The DFT code, phono3py 4.13 and FourPhonon 1.3, with our own scripts for the force constants", "known_error": "In our tests near 300 K, some in PBEsol, crystals that were too anharmonic for this method or had imaginary modes came out at 0.3 to 4 times the measured value."}, "notes": ["The crystal is taken as perfectly ordered, and any mixing of its elements on one kind of site, as in a solid solution, would usually lower the conductivity, and greatly if their masses differ widely.", "An element's sites are numbered in the order in which the structure lists them.", "Wavevectors q are in the reciprocal axes of the conventional cell.", "The remaining notes are on the crystal's structure and ground state.", "In our tests on oxides, the gap in r²SCAN with a U missed measured ones by 0.5 eV on average, and was about as often too wide as too narrow.", "r²SCAN+U can choose the wrong magnetic order, or give one to a crystal that really has none."], "caution": "Some of these results are doubtful; see the notes after them.", "structure": {"cell": {"a": 5.567, "c": 8.219}, "sites": [["Cs", "1a", 0, 0, 0], ["Fe", "1b", 0, 0, 0.5], ["Mo", "2d", "1/3", "2/3", 0.2928], ["O", "2d", "1/3", "2/3", 0.083], ["O", "6g", 0.0882, 0.3248, 0.3577]], "relaxed_in": "r²SCAN+U (U = 2.5 eV on Fe and 2.7 eV on Mo)", "starting_structure": "a calculated one from the Materials Project"}, "values": {"conductivity_W_per_m_K": null}, "ground_state": {"method": "r²SCAN+U", "program": "dft", "energy_above_hull_meV_per_atom": 0, "magnetic_order": "antiferromagnetic"}, "notes_on_the_results": {"notes": ["The conductivity isn't settled, since the calculation gives its phonons a mean width of 16.9% of their frequencies, counting none as over 100%, which is too wide for the method, whose limit is 8%. That width may be the method's error, since the crystal has stiff bonds, with phonons up to 965 cm⁻¹, and where such bonds swing, as in a molecular ion, this method can overstate four-phonon scattering. Without four-phonon scattering, whose calculated rates are unsure once they are so high, the mean width would be 7.1%. The fitted force constants give no imaginary phonon.", "The solution itself came to 0.82 W/(m K), as a mean over directions. That and the figures below may be far off, and count as no values. In our tests, crystals that were too anharmonic mostly came out at 0.4 to 0.9 times their measured conductivities, but CuI at 4 times. The force constants were fitted to the forces in 58 randomly displaced supercells, with Born charges found by perturbation theory with PBEsol+U, on the crystal as relaxed in that, with a U of 3.5 eV on Fe and 4.38 eV on Mo.", "By direction, the solution came to 0.95 W/(m K) in the plane of a and b, and 0.55 along c.", "The forces are those of the antiferromagnetic state that was calculated, at 0 K. Its spins then have less symmetry than the crystal, so the fit averages the force constants over their domains, and misses the harmonic forces by 0.3%. Heat that the spins carry is left out, and so is their scattering of phonons. That scattering would lower the lattice's part, above all where the spins are disordered. In our test at 300 K, MnF₂, MnO and MnTe, and NiO and Fe₂O₃ with a U, came out at 0.7 to 1.4 times their measured conductivities, but Cr₂O₃ at 3.4 times.", "The heat capacity is 2.06 MJ/(m³ K). In displacements as large as classical thermal motion's, the cubic forces are 21% of the harmonic ones. The strongest bonds set that figure, which says little of a loosely held atom. Over all the modes, most of which carry little heat, the phonons' widths are on average 16.9% of their frequencies, and would be 7.1% without four-phonon scattering. Four-phonon collisions make 47% of the scattering of those that carry the heat.", "Half of the heat is carried by phonons below 62 cm⁻¹, and nine tenths below 355, in a spectrum that reaches 965 and whose widest gap runs from 407 to 770. Half is carried by free paths of over 0.82 nm, in modes that hold 3.2% of the heat capacity. Half is carried by phonons that are faster than 2.0 km/s, and half by those that live longer than 0.42 ps. These medians follow whichever modes still carry the heat, so more scattering can raise them.", "By frequency, in steps of 100 cm⁻¹ from zero, the shares of the heat are 62, 10, 9, 10, 0, 0, 0, 1 and 6%, with 1% above 900. By branch, counted from the lowest at each wavevector, the first 6 carry 13, 21, 14, 1, 3 and 5%, and the other 30 together 43%.", "These are the 8 modes with the largest shares of the heat on this mesh of 847 wavevectors, each with its number of equivalent wavevectors, its frequency, speed and lifetime, and their joint share: branch 2 at q = (1/11, 0, 0), ×6, 17 cm⁻¹, 2.5 km/s, 13 ps, 6.2%; branch 3 at q = (1/11, 0, 0), ×6, 21 cm⁻¹, 3.3 km/s, 6.4 ps, 5.1%; branch 2 at q = (0, 1/11, 1/7), ×6, 20 cm⁻¹, 2.3 km/s, 5.4 ps, 1.9%; branch 3 at q = (1/11, 0, 1/7), ×6, 27 cm⁻¹, 3.2 km/s, 2.7 ps, 1.8%; branch 2 at q = (1/11, 0, 1/7), ×6, 21 cm⁻¹, 2.4 km/s, 4.5 ps, 1.7%; branch 1 at q = (1/11, 0, 0), ×6, 14 cm⁻¹, 2.2 km/s, 4.5 ps, 1.7%; branch 1 at q = (0, 1/11, 1/7), ×6, 13 cm⁻¹, 1.7 km/s, 6.1 ps, 1.2%; branch 2 at q = (1/11, 1/11, 0), ×6, 28 cm⁻¹, 2.3 km/s, 3.9 ps, 1.2%. The modes nearest Γ also stand for the longer waves that the mesh misses, so their shares, and those of the lowest frequencies, depend on the mesh. The four-phonon rates are sampled at random, so the lifetime and share of a mode that is scattered mostly that way can be far off.", "It would be 49% higher without four-phonon scattering, the same with one isotope of each element, and the same by relaxation times, which treat every collision as resisting the flow. Tunnelling between modes gives 61% of it, or 0.50 W/(m K), which is left out of the shares of the heat above. Our own correction for the longest sound waves, which phono3py's mesh samples poorly, gives 4% of the conductivity. In grains of 100 nm, whose walls scatter every phonon, it is 0.80 W/(m K), or 98% as much. That includes 0.50 W/(m K) of tunnelling, which was calculated again with the walls' scattering added to the modes' widths. Of the heat in those grains, tunnelling aside, half is carried below 74 cm⁻¹ and nine tenths below 365, and the lowest three branches carry 46%. With tunnelling, the conductivity within such a grain is 0.93 W/(m K) along a, 0.93 along b and 0.54 along c. Tunnelling isn't calculated again for the mean values without four-phonon scattering and with one isotope of each element, but is held at 0.50 W/(m K).", "By the fitted force constants, the lowest optical mode at Γ is 58 cm⁻¹, with 71% of its kinetic energy on O (64% on O2) and 29% on Mo; and the lowest mode of the waves that double the cell, at A, is 35 cm⁻¹, moving the atoms mostly along c, with 52% of its kinetic energy on Mo, 34% on O (26% on O2) and 13% on Fe. Under 40 cm⁻¹ the fit can be off by tens of cm⁻¹, and can hide a weak instability. A mode can be low because its atoms are heavy, so these shares needn't show which atom is held most loosely.", "At 600 K its phonons are strongly damped. Heat then also shifts their frequencies, which is left out, and can change the value by a third or more. The widths and the four-phonon share may be too high, and the conductivity too low, since the crystal has stiff bonds, with phonons up to 965 cm⁻¹, and where such bonds swing, as in a molecular ion, this method can overstate four-phonon scattering.", "A separate calculation of its harmonic spectrum, by frozen waves, found no imaginary mode at its own wavevectors."]}, "run_times": {"this_property": ["Drawing of randomly displaced supercells: 2 s on 4 vCPUs (AMD EPYC).", "r²SCAN+U single point, 62 runs (spin-polarised): from 17 s (72 atoms, 4 k-points) to 70 s (120 atoms, 4 k-points) on 16 vCPUs (AMD EPYC), summing to 34 min.", "PBEsol+U single point, 2 runs (24 atoms, spin-polarised): 9 s (24 k-points) and 22 s (96 k-points) on 16 vCPUs (AMD EPYC).", "PBEsol+U relaxation (24 atoms, 24 k-points, spin-polarised, 7 steps): 20 s on 16 vCPUs (AMD EPYC).", "PBEsol+U single point with band energies, 2 runs (24 atoms, 96 k-points, spin-polarised): 34 s (bands at 60 k-points) and 48 s (bands at 124 k-points) on 16 vCPUs (AMD EPYC).", "PBEsol+U DFPT permittivity and Born charges with their ground state (24 atoms, 45 k-points, further k-points of its own for the field's response, spin-polarised): 70 s on 16 vCPUs (AMD EPYC).", "phono3py and FourPhonon, phonon Boltzmann transport with three-phonon scattering and randomly sampled four-phonon processes, after a fit of force constants to given forces (12 atoms, 847 three-phonon q-points): 8.5 min on 16 vCPUs (AMD EPYC).", "Together these used 12 vCPU-hours."]}}